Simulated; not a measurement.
{"material": "amorphous SiO₂/largely crystalline HfO₂ with an oxide layer of 50% Ge and 50% Ti", "family": "dipole layers between amorphous silica and largely crystalline hafnia", "design": {"dopant": "Ge", "codopant": "Ti", "share": 50}, "added_cations_1e14_per_cm2": {"Ge": 3.63, "Ti": 3.63}, "method": "Learned potentials made this structure. NEP89 quenched the two films, and PET-MAD relaxed them, and then, with every mass set to 25 u, melted the middle of the stack at 5000 K, held it at 3200 K for 4.5 ps, cooled it to 1400 K in 9 ps and then to 100 K, and relaxed it. r²SCAN at 500 eV (PAW, Γ point, dipole correction) then relaxed it for up to 12 steps, towards 0.12 eV/Å. Atoms tagged 0 stayed where the potentials put them, and those tagged 2 moved as one body. The undoped stacks' and crystalline oxides' values were calculated beforehand in the DFT code, with the same PAW files. A threshold shift is the vacuum step of a blank, which is the same stack with a layer of HfO₂, less this stack's.", "check_against_measurements": "This method missed its check: for six elements, differences between mean shifts were 0.32 V off, where 0.25 was allowed and predicting no change gives 0.44. That supports a large change's direction, and not its size. The other quantities are unchecked. No measured shift was compared for Ge. Measured with Ti alone, in other stacks: about +0.25 V for 1 nm of its oxide (Maeng et al., Applied Physics Letters 96, 082905, 2010).", "limits": "There is no silicon channel, gate metal or fixed charge, and the layer was put at the interface by hand. The potentials have no explicit long-range electrostatics. PET-MAD's energies favour large dipoles more than r²SCAN's do, so it probably exaggerates differences between layers. The slab's free faces can set its gap. The melt's height is fixed by an assumed volume for each oxide, which the added thickness mostly repeats.", "note": "This is one small glass. Its step scatters from glass to glass by 0.6 to 1.2 V, depending on the layer, so only the mean of many is a prediction. A state's shares are as the DFT code divides it among the atoms, and another division would give other shares.", "zero_of_the_shifts": "The blank only adds HfO₂ to HfO₂, which should shift nothing, yet its vacuum step lies 0.26 ± 0.05 V from that of the stack with no layer, for an unknown cause. So the zero of these shifts is unsure by about that much, and those from the blank were mostly more negative than the measured ones. This layer's mean shift is negative from the blank and positive from the stack with no layer, so the calculation doesn't show which way it moves a threshold.", "threshold_shift_of_all_cells_V": {"mean": -0.12, "standard_error": 0.07, "cells": 124, "mean_from_the_stack_with_no_layer": 0.134}, "r2SCAN": {"vacuum_step_hafnia_less_silica_eV": -0.872, "slab_gap_eV": 3.063, "highest_filled_state_shares": {"O": 0.94, "Si": 0.0, "Hf": 0.06, "Ge": 0.0, "Ti": 0.0}, "lowest_empty_state_shares": {"O": 0.2, "Si": 0.0, "Hf": 0.01, "Ge": 0.04, "Ti": 0.75}, "threshold_shift_V": -0.51, "largest_force_left_eV_per_angstrom": 0.392, "dopants": {"Ge": {"effective_coordination_number": 4.2, "oxygen_bond_angstrom": 1.778, "share_of_its_oxygens_on_Si": 0.19, "share_of_its_oxygens_on_Hf": 0.62}, "Ti": {"effective_coordination_number": 4.08, "oxygen_bond_angstrom": 1.839, "share_of_its_oxygens_on_Si": 0.27, "share_of_its_oxygens_on_Hf": 0.4}}, "Si_O_Si_bridges": 44, "oxygens_on_one_Si": 8, "O_O_bonds": 0}, "structure_from_the_learned_potentials": {"cell_angstrom": [10.5, 10.5, 29.0], "elements": "O O O O O O O O Si O Si O O O Si O Si O O Si O Si O O Si Si Si O O O Si O O O Si O Si O O O Si O O O O O O O O Si Si Si Si O Si O O O O Si O O Si O Si O Si O O O Si Si Hf O O Hf Hf O O O O Hf O O O O O Hf O Hf O O O O Hf O O Hf O Hf O Hf O O O O O O Hf O O O O Hf Hf Hf O Hf O O Hf O O O Hf O Hf O O O Hf Hf O O Hf O Hf O O O Hf O Hf O O Ge O O Ge Ge Ti Ti O O O O O O Ge O Ti O O Ti O O O O", "tags": "001010101101101100101000000111100101010101101000101000101111001110101011212122221212212111121121211212122211222212112122112122122122112111121211111111111111111111111111", "positions_angstrom": [[5.346, 7.885, 5.515], [6.791, 5.822, 5.916], [6.433, 8.086, 14.604], [0.037, 2.566, 6.731], [6.82, 7.101, 12.059], [3.437, 4.273, 8.15], [0.228, 6.175, 13.884], [1.665, 0.792, 5.763], [3.793, 9.004, 11.386], [7.363, 9.682, 12.756], [1.586, 2.216, 6.525], [7.419, 5.241, 10.073], [0.543, 9.58, 10.225], [2.336, 8.826, 7.262], [7.212, 10.222, 9.342], [1.774, 3.417, 9.978], [7.77, 0.373, 6.364], [4.191, 5.452, 5.892], [8.709, 5.39, 12.375], [1.474, 7.513, 7.738], [5.47, 1.863, 12.153], [8.383, 5.905, 6.185], [7.542, 0.557, 7.959], [5.347, 9.317, 7.712], [9.937, 8.491, 5.975], [5.214, 8.133, 8.826], [2.143, 9.734, 5.9], [5.378, 5.682, 15.386], [4.87, 8.724, 12.548], [4.172, 8.194, 10.01], [10.014, 0.206, 10.828], [5.153, 6.782, 7.911], [8.458, 3.424, 8.051], [0.522, 4.307, 12.045], [2.932, 2.97, 8.965], [3.725, 0.1, 11.122], [5.375, 6.476, 6.314], [8.594, 10.421, 10.151], [8.534, 5.994, 7.81], [2.333, 8.4, 11.718], [9.028, 3.075, 6.553], [7.25, 8.754, 17.752], [9.865, 4.435, 9.791], [8.937, 9.77, 6.065], [0.108, 7.028, 11.422], [9.098, 7.178, 5.439], [3.725, 9.862, 5.459], [1.899, 6.135, 6.958], [6.046, 0.582, 10.023], [8.52, 4.809, 8.921], [6.385, 8.365, 12.991], [2.922, 4.879, 6.719], [5.168, 9.394, 6.083], [10.449, 7.977, 7.43], [0.034, 1.18, 14.997], [0.84, 8.941, 5.196], [6.727, 8.63, 9.445], [10.373, 1.83, 10.773], [9.936, 10.203, 12.369], [0.325, 3.431, 10.65], [6.382, 10.398, 5.65], [2.355, 1.893, 7.912], [1.1, 8.099, 10.691], [4.142, 2.363, 9.838], [8.764, 10.13, 13.464], [8.192, 1.866, 5.856], [4.832, 1.262, 10.802], [2.261, 3.598, 5.927], [1.6, 7.341, 9.335], [8.988, 4.465, 5.701], [10.28, 5.755, 12.406], [7.26, 5.572, 11.69], [3.926, 2.442, 23.379], [7.043, 1.592, 17.983], [2.638, 4.195, 23.749], [5.555, 7.762, 18.507], [1.261, 4.194, 22.279], [0.139, 9.444, 21.982], [7.919, 5.937, 21.788], [7.913, 9.439, 21.787], [4.518, 2.097, 18.006], [3.923, 9.442, 23.379], [4.081, 7.748, 19.938], [5.392, 5.943, 21.981], [5.077, 7.692, 23.8], [6.868, 4.134, 20.133], [2.665, 9.442, 21.796], [3.018, 5.973, 19.67], [6.745, 6.08, 18.044], [7.711, 1.885, 15.991], [4.072, 0.821, 20.052], [7.883, 7.691, 23.74], [6.693, 0.543, 20.134], [0.649, 7.663, 16.36], [1.26, 7.695, 22.28], [9.511, 6.077, 18.158], [2.632, 0.692, 23.75], [3.002, 9.533, 19.729], [9.284, 7.701, 19.978], [3.929, 5.942, 23.376], [9.209, 0.675, 19.935], [6.512, 4.194, 22.274], [1.549, 7.866, 20.121], [10.324, 7.695, 23.804], [5.079, 4.193, 23.801], [2.635, 7.695, 23.752], [3.734, 3.532, 13.368], [9.779, 1.281, 16.442], [9.172, 9.442, 23.371], [2.669, 5.946, 21.795], [0.141, 2.444, 21.983], [5.388, 9.444, 21.984], [3.22, 0.282, 16.083], [9.174, 2.443, 23.372], [3.045, 2.638, 19.755], [0.188, 0.746, 18.522], [5.075, 0.693, 23.803], [0.192, 4.414, 18.357], [7.882, 0.695, 23.736], [10.322, 0.693, 23.8], [7.15, 5.382, 16.243], [9.003, 9.115, 14.701], [7.885, 4.195, 23.749], [1.832, 9.447, 17.958], [6.505, 0.694, 22.271], [7.915, 2.451, 21.788], [8.234, 9.379, 19.623], [0.144, 5.945, 21.987], [10.326, 4.192, 23.802], [1.493, 0.581, 20.109], [1.258, 0.694, 22.278], [9.173, 5.941, 23.374], [0.263, 4.687, 16.288], [4.051, 4.299, 19.661], [6.508, 7.694, 22.27], [2.534, 5.506, 14.979], [0.29, 7.696, 18.511], [6.745, 7.717, 20.136], [9.754, 9.468, 18.183], [2.667, 2.44, 21.797], [8.067, 5.9, 19.689], [5.389, 2.444, 21.983], [8.167, 2.566, 19.684], [9.311, 4.34, 19.93], [3.313, 8.161, 15.441], [3.221, 1.802, 16.84], [9.019, 1.157, 14.156], [4.065, 6.566, 17.693], [5.519, 0.801, 18.804], [10.363, 6.249, 15.6], [7.563, 8.896, 15.82], [2.344, 3.75, 14.509], [9.858, 2.554, 18.504], [6.2, 4.564, 12.368], [3.314, 3.24, 15.922], [4.804, 9.699, 18.352], [6.433, 2.842, 14.664], [6.95, 0.035, 15.728], [5.475, 3.224, 13.241], [1.559, 5.985, 18.354], [3.804, 6.43, 15.843], [1.896, 2.138, 18.002], [7.987, 3.729, 16.729], [2.047, 9.296, 16.027], [8.588, 6.584, 15.632], [1.514, 4.066, 20.068], [0.984, 2.401, 14.534], [0.88, 10.29, 14.996]]}, "structure_after_r2SCAN": {"cell_angstrom": [10.5, 10.5, 29.0], "elements": "O O O O O O O O Si O Si O O O Si O Si O O Si O Si O O Si Si Si O O O Si O O O Si O Si O O O Si O O O O O O O O Si Si Si Si O Si O O O O Si O O Si O Si O Si O O O Si Si Hf O O Hf Hf O O O O Hf O O O O O Hf O Hf O O O O Hf O O Hf O Hf O Hf O O O O O O Hf O O O O Hf Hf Hf O Hf O O Hf O O O Hf O Hf O O O Hf Hf O O Hf O Hf O O O Hf O Hf O O Ge O O Ge Ge Ti Ti O O O O O O Ge O Ti O O Ti O O O O", "tags": "001010101101101100101000000111100101010101101000101000101111001110101011212122221212212111121121211212122211222212112122112122122122112111121211111111111111111111111111", "positions_angstrom": [[5.346, 7.885, 5.515], [6.791, 5.822, 5.916], [6.084, 8.028, 14.494], [0.037, 2.566, 6.731], [6.671, 7.002, 11.996], [3.437, 4.273, 8.15], [0.036, 6.196, 13.784], [1.665, 0.792, 5.763], [3.636, 8.99, 11.286], [7.14, 9.553, 12.585], [1.586, 2.216, 6.525], [7.355, 5.248, 9.973], [0.395, 9.537, 10.185], [2.336, 8.826, 7.262], [7.144, 10.256, 9.349], [1.718, 3.385, 9.936], [7.77, 0.373, 6.364], [4.191, 5.452, 5.892], [8.612, 5.278, 12.254], [1.474, 7.513, 7.738], [5.297, 1.789, 12.26], [8.383, 5.905, 6.185], [7.542, 0.557, 7.959], [5.347, 9.317, 7.712], [9.937, 8.491, 5.975], [5.214, 8.133, 8.826], [2.143, 9.734, 5.9], [4.845, 5.627, 15.11], [4.67, 8.631, 12.443], [4.077, 8.215, 9.915], [9.919, 0.17, 10.856], [5.153, 6.782, 7.911], [8.458, 3.424, 8.051], [0.503, 4.268, 12.05], [2.932, 2.97, 8.965], [3.604, 0.094, 11.068], [5.375, 6.476, 6.314], [8.488, 10.522, 10.187], [8.534, 5.994, 7.81], [2.187, 8.392, 11.652], [9.028, 3.075, 6.553], [6.694, 8.752, 17.525], [9.82, 4.4, 9.836], [8.937, 9.77, 6.065], [-0.028, 6.965, 11.319], [9.098, 7.178, 5.439], [3.725, 9.862, 5.459], [1.899, 6.135, 6.958], [5.961, 0.6, 10.025], [8.52, 4.809, 8.921], [6.164, 8.26, 12.882], [2.922, 4.879, 6.719], [5.168, 9.394, 6.083], [10.449, 7.977, 7.43], [-0.393, 1.17, 14.785], [0.84, 8.941, 5.196], [6.691, 8.648, 9.476], [10.355, 1.78, 10.838], [9.762, 10.054, 12.355], [0.295, 3.375, 10.654], [6.382, 10.398, 5.65], [2.355, 1.893, 7.912], [0.964, 8.059, 10.641], [4.113, 2.396, 9.89], [8.484, 10.036, 13.349], [8.192, 1.866, 5.856], [4.744, 1.244, 10.836], [2.261, 3.598, 5.927], [1.55, 7.312, 9.323], [8.988, 4.465, 5.701], [10.165, 5.702, 12.318], [7.163, 5.51, 11.585], [3.407, 2.342, 23.1], [6.588, 1.397, 17.769], [2.118, 4.095, 23.47], [5.03, 7.634, 18.238], [0.742, 4.094, 22.0], [-0.381, 9.344, 21.704], [7.399, 5.837, 21.509], [7.394, 9.339, 21.509], [4.068, 1.929, 17.66], [3.404, 9.342, 23.101], [3.555, 7.601, 19.667], [4.872, 5.843, 21.702], [4.558, 7.592, 23.521], [6.342, 4.048, 19.846], [2.145, 9.342, 21.517], [2.484, 5.82, 19.399], [6.238, 6.038, 17.679], [7.319, 1.897, 15.914], [3.563, 0.729, 19.777], [7.363, 7.591, 23.462], [6.164, 0.394, 19.889], [0.041, 7.531, 16.155], [0.741, 7.595, 22.002], [8.953, 6.034, 17.885], [2.113, 0.592, 23.472], [2.5, 9.392, 19.476], [8.744, 7.635, 19.724], [3.409, 5.842, 23.098], [8.702, 0.587, 19.678], [5.993, 4.094, 21.995], [1.027, 7.765, 19.878], [9.804, 7.595, 23.525], [4.56, 4.093, 23.522], [2.115, 7.595, 23.473], [3.529, 3.741, 12.967], [9.317, 1.336, 16.214], [8.652, 9.342, 23.093], [2.149, 5.846, 21.516], [-0.378, 2.345, 21.704], [4.868, 9.345, 21.705], [2.87, -0.188, 15.94], [8.654, 2.344, 23.094], [2.508, 2.495, 19.437], [-0.299, 0.637, 18.271], [4.555, 0.594, 23.524], [-0.372, 4.362, 18.111], [7.362, 0.595, 23.458], [9.802, 0.593, 23.522], [6.621, 5.118, 15.934], [8.581, 9.111, 14.675], [7.365, 4.096, 23.471], [1.3, 9.246, 17.735], [5.985, 0.594, 21.992], [7.396, 2.351, 21.51], [7.714, 9.327, 19.374], [-0.375, 5.845, 21.709], [9.807, 4.092, 23.524], [1.007, 0.505, 19.822], [0.739, 0.594, 22.0], [8.654, 5.841, 23.096], [-0.364, 4.506, 16.089], [3.526, 4.149, 19.327], [5.988, 7.594, 21.992], [2.064, 4.933, 15.12], [-0.254, 7.621, 18.282], [6.209, 7.597, 19.853], [9.209, 9.398, 17.894], [2.147, 2.34, 21.518], [7.512, 5.827, 19.384], [4.87, 2.345, 21.704], [7.684, 2.523, 19.407], [8.782, 4.297, 19.686], [2.615, 7.82, 15.079], [2.826, 1.432, 16.495], [8.635, 1.106, 13.914], [3.535, 6.422, 17.453], [5.011, 0.664, 18.56], [9.838, 6.073, 15.395], [7.046, 9.02, 15.685], [2.087, 3.461, 14.094], [9.467, 2.461, 18.358], [6.083, 4.465, 12.119], [3.168, 2.438, 15.128], [4.28, 9.562, 18.132], [6.214, 3.248, 14.631], [6.422, 0.145, 15.423], [5.23, 3.321, 13.118], [1.01, 5.902, 18.099], [3.251, 6.201, 15.648], [1.486, 1.905, 17.584], [7.455, 3.625, 16.928], [1.501, 9.046, 15.809], [8.078, 6.183, 15.2], [1.016, 3.958, 19.772], [0.554, 2.334, 14.221], [0.431, 10.279, 14.923]]}, "run_times": ["melt and quench of 2 cells with the learned potential PET-MAD, 64 runs (168 atoms): 2,103 to 5,665 s each on 4 vCPUs (AMD EPYC, Intel Xeon).", "r²SCAN relaxation, 126 runs (168 atoms): 106 to 608 s each on 16 vCPUs (AMD EPYC, Intel Xeon).", "HSE06 single point, 4 runs (168 atoms): 455 to 755 s each on 16 vCPUs (AMD EPYC)."]}